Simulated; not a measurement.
{"formula": "Cm4Po3S4", "space_group": "C2/m", "property": "Bader charges", "method": {"name": "r²SCAN+rVV10, with Bader's analysis of the density", "program": "our DFT code", "known_error": "In our tests on over 100 crystals, our DFT code's and VASP's mean charges of an element differed by 0.01 e in the median, and by about 0.3 e at most, in perchlorates, where our DFT code's match a calculation with all the electrons."}, "notes": ["Sites are numbered by element in the order of the structure's list, and are given only where an element's atoms differ by 0.05 e or more.", "A Bader charge is not an oxidation state: in a salt it's usually smaller, and in an alloy it also counts how the atoms share the space.", "Our own script averages the atoms' charges, and gives any maximum of the density on a bond between two like atoms of a non-metal or metalloid to those atoms.", "The values leave out spin–orbit coupling.", "The remaining notes are on the crystal's structure and ground state.", "Nearly all the compounds of Cm and Po from which the hull is built are copies of like elements' compounds, so a missing competing phase is likelier than usual.", "The ground state's two gaps alone don't show whether spin–orbit coupling has inverted the bands.", "Without spin–orbit coupling, the gap in r²SCAN+rVV10 of a compound of Pb, Bi or Po can be far wider than the real one, as it is in PbTe and Bi₂Te₃.", "With spin–orbit coupling a gap in r²SCAN+rVV10 is usually too narrow, unless the bands are inverted, so it needn't be nearer the real one than the gap without.", "r²SCAN+rVV10 can choose the wrong magnetic order, or give one to a crystal that really has none."], "structure": {"cell": {"a": 6.842, "b": 14.326, "c": 6.819, "beta": 101.48}, "sites": [["Cm", "8j", 0.2375, 0.3391, 0.7437], ["Po", "2a", 0, 0, 0], ["Po", "4i", 0.3587, 0, 0.6431], ["S", "4g", 0, 0.2768, 0], ["S", "4h", 0, 0.2149, 0.5]], "relaxed_in": "r²SCAN+rVV10", "starting_structure": "a guess, made by putting other elements into another crystal's structure, with its cell estimated from like compounds, by learned potentials and a fit to DFT's volumes"}, "values": {"mean_charges_e": {"Cm": 1.76, "Po": -0.72, "S": -1.23}, "charges_of_unlike_sites_e": {"Po1": -1.02, "Po2": -0.56}, "mean_basin_volumes_Å3": {"Cm": 20.6, "Po": 44.3, "S": 28.0}}, "ground_state": {"method": "r²SCAN+rVV10", "program": "our DFT code", "energy_above_hull_meV_per_atom": 3, "magnetic_order": "antiferromagnetic"}, "run_times": {"this_property": ["Our DFT code, r²SCAN+rVV10 single point with Bader charges (11 atoms, 135 k-points, spin-polarised): 91 s on 16 vCPUs (Intel Xeon)."]}}